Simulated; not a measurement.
{"formula": "K2RaTa2O7", "space_group": "I4/mmm", "property": "spin–orbit splittings at the band edges", "method": {"name": "r²SCAN with spin–orbit coupling", "program": "dft", "known_error": "In our tests on 11 semiconductors with no atom heavier than tellurium, r²SCAN's split-off energies were typically 5% under the measured ones (in Carrier and Wei, arXiv:cond-mat/0403409), while its gaps are usually too narrow, and its spin splittings have had only one test against measurement (Sakano et al., arXiv:1205.3005)."}, "notes": ["The bands, and so the gap, were made self-consistent with spin–orbit coupling, with no atom moved.", "The crystal has an inversion, which with time reversal keeps every level twofold, so no band's spins are split.", "Coordinates of k are in the reciprocal axes of the conventional cell.", "The remaining notes are on the crystal's structure and ground state.", "Nearly all the compounds of Ra from which the hull is built are copies of like elements' compounds, so a missing competing phase is likelier than usual.", "The gap in r²SCAN is typically 20 to 30% too narrow, by our tests.", "With spin–orbit coupling a gap in r²SCAN is usually too narrow, so it needn't be nearer the real one than the gap without."], "values": {"r²SCAN_gap_without_the_coupling_eV": 2.43, "r²SCAN_gap_with_the_coupling_eV": 2.26, "valence_top_at": "zone-boundary point k = (0.5, 0.5, 0)", "conduction_bottom_at": "Γ", "valence_spin_splitting_meV": 0, "valence_spin_splitting_coefficient_α_eV_Å": 0, "conduction_spin_splitting_meV": 0, "conduction_spin_splitting_coefficient_α_eV_Å": 0}, "structure": {"cell": {"a": 4.031, "c": 22.099}, "sites": [["K", "4e", 0, 0, 0.1932], ["Ra", "2a", 0, 0, 0], ["Ta", "4e", 0, 0, 0.3993], ["O", "2b", 0, 0, 0.5], ["O", "4e", 0, 0, 0.3163], ["O", "8g", 0, 0.5, 0.094]], "relaxed_in": "r²SCAN", "starting_structure": "a guess, made by putting other elements into another crystal's structure, with its cell estimated from like compounds, by learned potentials and a fit to DFT's volumes"}, "ground_state": {"method": "r²SCAN", "program": "dft", "energy_above_hull_meV_per_atom": 0, "magnetic_order": "none"}, "notes_on_the_results": {"notes": ["Without the coupling, neither edge is a threefold level that lies clear of the other bands, so no split-off energy is given."]}, "run_times": {"this_property": ["r²SCAN+SOC single point with band energies (12 atoms, 49 k-points, with a search for the band edges over many further k-points): 50 s on 16 vCPUs (Intel Xeon)."]}}